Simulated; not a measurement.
{"formula": "Y4Cu3Au", "space_group": "Pmm2", "property": "relaxed structure and formation energy", "method": {"name": "r²SCAN", "program": "our DFT code", "known_error": "On alloys and other crystals with few anions or none in our tests, it missed measured formation enthalpies by 0.05 eV per atom and volumes by 1.5% on average. Its competing phases and elements may have used any of our builds. Put on one zero, their energies agreed within 0.13 meV per atom in nine of ten, but about one magnetic run in fifty ended in another state."}, "notes": ["A learned potential took the relaxation's first steps, and DFT finished it. No distortion of lower symmetry was looked for, except any that an order of spins or orbitals brings, so the crystal may be unstable against one.", "The values with spin–orbit coupling rest on a further run, with no atom moved. All the others leave it out. In our tests on six compounds, our DFT code and VASP differed by 0.01 eV per atom on average in the coupling's effect on the formation energy.", "The hull is built from a list of measured and predicted phases of these elements, in the same method. Most of those were relaxed by a learned potential and then loosely by DFT, which in a few left the potential's cell as it was.", "In our tests the cohesive energies of 22 transition metals missed by 0.4 eV per atom on average, and a compound carries its elements' errors in proportion.", "The states at the Fermi level are averaged over about 0.1 eV.", "A label such as Y1 counts that element's sites, in the structure's order.", "The formation energy is relative to hcp Y (ferromagnetic in r²SCAN, unlike the real metal; the moments lower that metal by about 40 meV per Y atom), fcc Cu and fcc Au.", "Our list of phases has no other structure of this formula, so none was compared."], "values": {"formation_energy_eV_per_atom": -0.41, "energy_above_hull_meV_per_atom": 11, "cohesive_energy_eV_per_atom": 4.36, "band_gap_eV": 0.0, "states_at_fermi_level_per_eV_per_atom": 0.81, "unenhanced_sommerfeld_coefficient_mJ_per_K2_per_mol_of_atoms": 1.9, "density_g_per_cm3": 6.95, "volume_Å3_per_atom": 22.19, "magnetic_order": "none", "formation_energy_with_spin_orbit_eV_per_atom": -0.423, "band_gap_with_spin_orbit_eV": 0.0, "states_at_fermi_level_with_spin_orbit_per_eV_per_atom": 0.78, "dimensions_of_bonding": 3, "is_polar": true, "nearest_neighbours_Å": {"Cu–Cu": 2.69, "Cu–Au": 2.79, "Y–Cu": 2.83}, "neighbours": {"Y1": "3 Cu (2 at 2.97 and 1 at 3.01 Å) and 4 Au at 3.02 Å", "Y2": "5 Cu (1 at 2.96 and 4 at 3.02 Å), 2 Au at 2.98 Å and 8 Y (4 at 3.72, 2 at 3.74 and 2 at 3.77 Å)", "Y3": "7 Cu (2 at 2.86, 1 at 2.95 and 4 at 3.03 Å) and 8 Y (2 at 3.61, 4 at 3.72 and 2 at 3.77 Å)", "Y4": "6 Cu (2 at 2.83 and 4 at 3.02 Å), 1 Au at 3.01 Å and 2 Y at 3.61 Å", "Cu1 and Cu2": "2 Cu at 2.69 Å and 7 Y at 2.83 to 3.03 Å", "Cu3": "2 Au at 2.79 Å and 7 Y (1 at 2.95, 2 at 2.97 and 4 at 3.02 Å)", "Au": "2 Cu at 2.79 Å and 7 Y (2 at 2.98, 1 at 3.01 and 4 at 3.02 Å)"}, "shortest_distances_of_other_pairs_Å": {"Au–Au": 3.77}, "lowest_mixture_of_other_formulas": [{"formula": "YCu", "space_group": "Pnma", "share_of_atoms": 0.75, "formation_energy_eV_per_atom": -0.242, "structure_is_from": "the Materials Project"}, {"formula": "YAu", "space_group": "Cmcm", "share_of_atoms": 0.25, "formation_energy_eV_per_atom": -0.957, "structure_is_from": "the Materials Project"}], "energy_above_that_mixture_meV_per_atom": 11}, "structure": {"cell": {"a": 3.768, "b": 4.529, "c": 10.402}, "sites": [["Y", "1a", 0, 0, 0], ["Y", "1b", 0, 0.5, 0.2858], ["Y", "1c", 0.5, 0, 0.5042], ["Y", "1d", 0.5, 0.5, 0.7739], ["Cu", "1a", 0, 0, 0.7105], ["Cu", "1b", 0, 0.5, 0.5704], ["Cu", "1c", 0.5, 0, 0.2204], ["Au", "1d", 0.5, 0.5, 0.0636]], "relaxed_in": "r²SCAN", "before_relaxation": {"source": "a calculated one from the Alexandria database", "space_group": "Pmm2", "cell": {"a": 3.811, "b": 4.54, "c": 10.426}, "sites": [["Y", "1a", 0, 0, 0], ["Y", "1b", 0, 0.5, 0.2873], ["Y", "1c", 0.5, 0, 0.5038], ["Y", "1d", 0.5, 0.5, 0.7756], ["Cu", "1a", 0, 0, 0.7124], ["Cu", "1b", 0, 0.5, 0.5703], ["Cu", "1c", 0.5, 0, 0.2216], ["Au", "1d", 0.5, 0.5, 0.0644]]}}, "notes_on_the_results": {"notes": ["The relaxed crystal is itself among the listed phases, one from Alexandria.", "No lower state came from starting with parallel or opposed spins. The first, coarse run had moments, which died in the relaxation."]}, "run_times": {"relaxation_and_ground_state": ["The learned potential PET-MAD, first guess at the structure, which DFT may not use (8 atoms): 11 s on 4 vCPUs (AMD EPYC).", "Our DFT code, r²SCAN single point, 8 runs (8 atoms): from 15 s (192 k-points, light settings) to 37 s (192 k-points, spin-polarised, light settings) on 4 vCPUs (AMD EPYC), summing to 3.3 min.", "Our DFT code, r²SCAN single point, 4 runs (16 atoms, 96 k-points, spin-polarised, light settings): 25 to 30 s each on 16 vCPUs (AMD EPYC), summing to 1.9 min.", "Our DFT code, r²SCAN relaxation, 2 runs (8 atoms, 210 k-points, spin-polarised, 5 steps): 32 s each on 16 vCPUs (AMD EPYC).", "Our DFT code, r²SCAN single point with band energies (8 atoms, 252 k-points, bands at 237 k-points): 10 s on 16 vCPUs (AMD EPYC).", "Our DFT code, r²SCAN single point with density of states (8 atoms, 120 k-points, 960-point k-mesh for the density of states): 12 s on 16 vCPUs (AMD EPYC).", "Our DFT code, r²SCAN+SOC single point with density of states (8 atoms, 120 k-points, 960-point k-mesh for the density of states): 35 s on 16 vCPUs (AMD EPYC).", "Together these used 76 vCPU-minutes."]}}